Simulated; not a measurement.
{"step": "H in the O vacancy → the vacancy + H on a nearby anion, in a cell of charge +1", "site": "a vacancy of O", "place": "2.2 Å into the amorphous Al₂O₃ from interface 1, amorphous In₃GaZn₂O₈ under amorphous Al₂O₃", "stack": "amorphous Al₂O₃ on amorphous In₃GaZn₂O₈", "series": ["the reactions of one O vacancy (at O122, a vacancy of O) in a stack of amorphous Al₂O₃ on amorphous In₃GaZn₂O₈, by the reagent", "the step H in the O vacancy → the vacancy + H on a nearby anion, in a cell of charge +1, at the O vacancy of amorphous Al₂O₃ in a stack of amorphous Al₂O₃ on amorphous In₃GaZn₂O₈, by its depth at interface 1, amorphous In₃GaZn₂O₈ under amorphous Al₂O₃", "H in the O vacancy → the vacancy + H on a nearby anion, in a cell of charge +1, at the vacancy that O122 leaves in a stack of amorphous Al₂O₃ on amorphous InGa₃Zn₂O₈, and in stacks made from the same glass, by the channel's share of In among In and Ga"], "model": "The clean cell has 270 atoms and is 11.0 × 11.0 Å in the plane. It repeats 15 Å of amorphous In₃GaZn₂O₈ and 12 Å of amorphous Al₂O₃, with no vacuum. The periodic stack has 15 Å of amorphous In₃GaZn₂O₈ and 12 Å of amorphous Al₂O₃, with two abrupt interfaces and no hydrogen. Both glasses were melted and quenched together, with walls to keep their cations from mixing, on the learned potential NEP89, and then annealed on the learned potential PET-MAD, while a restraint kept the layers from polarising along the normal. This one was chosen from 8 that r²SCAN relaxed, by their energies, gaps, built-in fields and odd coordinations. It was quenched as InGaZnO₄, and In then replaced half of the Ga, evenly in depth and on the sites with more neighbours. r²SCAN aged it by keeping whichever of 882 local disturbances lowered it, and relaxed its atoms and its period at a fixed area. The glass rearranged on that replacement, with atoms moving by up to 2.1 Å, so a site may have other neighbours than in the InGaZnO₄ stack. It is one model of many possible local structures.", "method": "Plane-wave PAW DFT in our DFT code, with waves that fade out about a cutoff of 510 eV and end at 561, the one k-point (¼, ¼, ¼) and 0.01 eV of Gaussian smearing. A model of springs sketched routes for this step, with its possible partners and the sides from which they meet. A learned potential followed those, and proposed 4 routes. The meta-GGA r²SCAN took a single point at each one's top, and relaxed the ends of each, with all atoms free in a fixed lattice. It ran a climbing-image nudged elastic band of five inner images on 2 of them, and the one with about the lowest top is given, with a preference for the named bonds and for low ends. The screened hybrid HSE06 then relaxed that route's ends and band again. The values in the double range-separated hybrid HISS are single points on HSE06's structures. A charge's periodic images are removed by this study's own solution of Komsa and Pasquarello's model for layered dielectrics. A band edge is the bulk's in the same functional, lined up by the potential in its layer. Every functional's start, top and end were solved with a search for lower electronic states. This is one step at one site of one model, and another mechanism can be lower. The energies have no vibrations, tunnelling or temperature.", "known_errors": "Against 10 measured activation energies of H₂'s reaction with dangling bonds and of the H's loss, with zero-point terms, HSE06 was 0.35 eV off on average (16% of their size). That missed our marks, but beat predicting no change between like cases. The others' mean misses were: HISS 0.36 eV (17%), r²SCAN 0.39 eV (18%). At the Si and Ge of a channel, its barriers counted from H₂ in the gas were on average 0.33 eV too low (21%), and its energies to free an H atom 0.48 eV too high (18%). Some of the measured barriers count from H₂ dissolved in the oxide, which could move that first error by 0.1 eV (6%) either way. Those are all in Si, SiGe, SiC or SiO₂, and no other material's, passivant's or step's energy was checked. In 162 cases drawn at random, a wider search from another seed found a top over 0.1 eV lower in r²SCAN for 11, by up to 1.05 eV (65% of its barrier). In 124 cases, VASP's r²SCAN barrier on the same structures differed by 0.01 eV on average (0.9%).", "notes": ["In HSE06 and r²SCAN the program warned that an end may lie above its minimum, which would make the barrier from it too low.", "In HSE06 the path passes a well of at least 0.50 eV, so it is more than one step, and only one of its tops was climbed.", "In HSE06 the path dips at least 0.13 eV under its start on that side of the top, so the barrier from that dip is higher.", "In r²SCAN the path passes a well of at least 0.42 eV, so it is more than one step, and only one of its tops was climbed.", "In r²SCAN the path dips at least 0.07 eV under its start on that side of the top, so the barrier from that dip is higher.", "In r²SCAN another route's start, with the reactants placed otherwise, lies 0.31 eV under this one's, so the barrier from there is that much higher.", "In r²SCAN another route's end, with the products placed otherwise, lies 1.38 eV under this one's, so the barrier from there is that much higher."], "conventions": "The reaction energy is the end's less the start's. Each is this route's own local minimum, with the reactants or the products side by side, and their lowest form can lie well under it. Atoms keep their numbers in the clean stack, but for added ones and the site's own H, which follow those, and z runs across the layers. Each near atom is given in one periodic image, so a bond may cross the cell's edge. An IAO charge is an atom's charge in our DFT code's intrinsic atomic orbitals. This thin cell's gap is wider than the bulk's, so it can hold a carrier on atoms that it would leave in a thick layer.", "bonds_in_HSE06": {"broken": ["Ga11–O264", "In25–O229", "In25–H271", "Al145–O199", "Al178–O199", "Al183–H271"], "formed": ["Ga18–O129", "In25–Al183", "Zn44–O264", "Al150–O199", "Al178–O259", "Al188–O229", "O199–H271"]}, "barrier_eV": {"HSE06": 2.74, "HISS": 3.25, "r²SCAN": 2.49}, "reverse_barrier_eV": {"HSE06": 2.51, "HISS": 2.76, "r²SCAN": 2.22}, "reaction_energy_eV": {"HSE06": 0.23, "HISS": 0.49, "r²SCAN": 0.27}, "agreement_of_the_functionals": {"spread_of_the_barrier": "0.76 eV, or 28% of HSE06's barrier", "all_give_the_reaction_energy_one_sign": true}, "paths": {"HSE06": {"distance_along_it_angstrom": [0.0, 1.33, 2.67, 3.64, 5.04, 6.3, 7.45], "uncorrected_energy_eV": [0.0, 0.37, 0.37, -0.13, 2.7, 0.28, 0.2], "lengths_angstrom": {"Ga11–O264": [2.09, 2.12, 2.33, 2.32, 2.37, 2.42, 2.44], "Ga18–O129": [2.6, 2.54, 2.49, 2.28, 2.26, 2.26, 2.25], "In25–Al183": [3.21, 3.54, 3.34, 3.24, 2.98, 2.75, 2.75], "In25–O229": [2.16, 2.13, 2.15, 2.16, 2.27, 2.75, 2.87], "In25–H271": [2.01, 2.37, 2.03, 2.0, 3.02, 3.96, 3.87], "Zn44–O264": [3.25, 2.9, 2.57, 2.29, 2.24, 2.26, 2.22], "Al145–O199": [2.04, 1.9, 1.87, 1.86, 1.99, 2.17, 2.97], "Al150–O199": [3.08, 2.41, 2.07, 2.04, 2.36, 2.67, 2.14], "Al178–O199": [1.85, 2.35, 3.36, 3.68, 3.58, 3.52, 3.56], "Al178–O259": [3.61, 3.63, 2.31, 1.84, 1.83, 1.82, 1.81], "Al178–H271": [2.49, 1.82, 2.97, 3.28, 2.71, 2.62, 2.63], "Al183–H271": [1.68, 1.72, 1.72, 1.74, 1.71, 2.32, 2.34], "Al188–O229": [2.87, 2.82, 2.78, 2.71, 2.63, 2.05, 2.0], "O199–H271": [2.58, 2.5, 2.83, 2.78, 1.47, 0.98, 0.98], "O262–H271": [3.47, 2.97, 3.16, 3.06, 2.13, 1.61, 1.55]}}, "r²SCAN": {"distance_along_it_angstrom": [0.0, 1.31, 2.65, 3.76, 4.97, 6.11, 7.09], "uncorrected_energy_eV": [0.0, 0.34, 0.29, -0.07, 2.45, 0.33, 0.24], "lengths_angstrom": {"Ga11–O264": [2.11, 2.13, 2.35, 2.38, 2.39, 2.44, 2.48], "Ga18–O129": [2.51, 2.39, 2.35, 2.18, 2.18, 2.18, 2.17], "In25–Al183": [3.21, 3.51, 3.33, 3.21, 3.0, 2.75, 2.76], "In25–O229": [2.18, 2.15, 2.17, 2.18, 2.28, 2.68, 2.87], "In25–H271": [2.0, 2.32, 2.01, 2.12, 3.12, 3.96, 3.88], "Zn44–O264": [3.24, 2.88, 2.53, 2.23, 2.21, 2.2, 2.18], "Al145–O199": [2.03, 1.9, 1.88, 1.86, 2.02, 2.27, 2.93], "Al150–O199": [3.09, 2.45, 2.06, 2.03, 2.22, 2.5, 2.13], "Al178–O199": [1.86, 2.33, 3.34, 3.72, 3.63, 3.55, 3.58], "Al178–O259": [3.58, 3.63, 2.35, 1.84, 1.83, 1.82, 1.82], "Al178–H271": [2.5, 1.82, 2.95, 3.1, 2.71, 2.63, 2.64], "Al183–H271": [1.68, 1.73, 1.73, 1.73, 1.71, 2.31, 2.33], "Al188–O229": [2.86, 2.81, 2.77, 2.69, 2.61, 2.14, 2.01], "O199–H271": [2.58, 2.5, 2.83, 2.63, 1.47, 0.99, 0.98], "O262–H271": [3.46, 2.98, 3.15, 2.83, 2.05, 1.59, 1.55]}}}, "hydrogen's_vibrations_in_r²SCAN": {"moving_atoms_with_all_others_held": ["H271"], "harmonic_modes_per_cm": {"start": [767, 1015, 1625], "top": ["1361i", 720, 1566], "end": [790, 1179, 3186]}, "zero_point_energy_to_add_eV": {"barrier": {"H": -0.07, "D": -0.049}, "reverse_barrier": {"H": -0.178, "D": -0.126}, "reaction_energy": {"H": 0.108, "D": 0.077}}}, "rates": {"about": "Estimates as (kT/h) exp(−barrier/kT), with any zero-point term above, and with no entropy or tunnelling. They are for atoms that already lie as at that end, so the supply of a reactant isn't in them. A barrier under 0.15 eV has none, nor has a path with no top between its ends, or an end that is held or that lies over a dip. The isotope ratio is from the harmonic partition functions of the modes above. An error of 0.1 eV is a factor of 18 at 125 °C, and of 6 at 400 °C.", "forward at 125 °C": {"log10_per_second": {"r²SCAN": -17.7}, "rate_over_that_with_D_for_every_moving_H": 1.9}, "forward at 400 °C": {"log10_per_second": {"r²SCAN": -5.0}, "rate_over_that_with_D_for_every_moving_H": 1.6}, "reverse at 125 °C": {"log10_per_second": {"HSE06": -16.6, "HISS": -19.8, "r²SCAN": -12.9}, "spread_in_decades": 6.9, "rate_over_that_with_D_for_every_moving_H": 4.6}, "reverse at 400 °C": {"log10_per_second": {"HSE06": -4.3, "HISS": -6.2, "r²SCAN": -2.1}, "spread_in_decades": 4.1, "rate_over_that_with_D_for_every_moving_H": 2.5}}, "electrons_in_HSE06": {"gap of amorphous In₃GaZn₂O₈, eV": 2.26, "start": {"iao_charges": {"H271": -0.24, "Al183": 1.24, "Al178": 1.34, "In25": 1.26, "O262": -0.9}}, "top": {"iao_charges": {"H271": 0.17, "Al183": 1.11, "Al178": 1.32, "In25": 0.99, "O262": -0.9}, "localised orbitals over the valence edge of amorphous In₃GaZn₂O₈": [{"eV": 1.43, "spin": "both", "filling": 1.0, "largest_shares": {"H271": 0.23, "In25": 0.17, "O199": 0.16, "Al183": 0.1}}, {"eV": 4.43, "spin": "both", "filling": 0.0, "largest_shares": {"In25": 0.14, "H271": 0.13, "O199": 0.07, "O229": 0.04}}]}, "end": {"iao_charges": {"H271": 0.37, "Al183": 1.11, "Al178": 1.32, "In25": 0.8, "O262": -0.88}, "localised orbitals over the valence edge of amorphous In₃GaZn₂O₈": [{"eV": 1.27, "spin": "both", "filling": 1.0, "largest_shares": {"In25": 0.32, "Al183": 0.17, "O229": 0.11, "O225": 0.06}}]}}, "ends_in_HSE06": {"start": [{"atom": "H271", "bonds_angstrom": {"Al183": 1.68, "In25": 2.007}, "bond_angles_degrees": [120.7]}, {"atom": "Al183", "bonds_angstrom": {"H271": 1.68, "O205": 1.715, "O220": 1.742, "O199": 1.746}, "bond_angles_degrees": [97.5, 103.5, 104.1, 107.1, 117.8, 122.6]}, {"atom": "Al178", "bonds_angstrom": {"O262": 1.735, "O101": 1.761, "O264": 1.792, "O199": 1.85}, "bond_angles_degrees": [88.7, 92.6, 103.6, 107.5, 132.0, 139.6]}, {"atom": "In25", "bonds_angstrom": {"H271": 2.007, "O106": 2.081, "O117": 2.113, "O229": 2.162, "O225": 2.182}}, {"atom": "O262", "bonds_angstrom": {"Al178": 1.735, "Al147": 1.741, "Al157": 1.872}, "bond_angles_degrees": [104.4, 121.9, 133.6]}], "end": [{"atom": "H271", "bonds_angstrom": {"O199": 0.979}}, {"atom": "Al183", "bonds_angstrom": {"O205": 1.735, "O220": 1.75, "O199": 1.798, "In25": 2.753}, "bond_angles_degrees": [86.7, 94.7, 109.7, 119.4, 121.3, 126.8]}, {"atom": "Al178", "bonds_angstrom": {"O264": 1.731, "O262": 1.764, "O101": 1.79, "O259": 1.814}, "bond_angles_degrees": [95.3, 96.1, 111.6, 115.0, 118.2, 121.6]}, {"atom": "In25", "bonds_angstrom": {"O117": 2.149, "O106": 2.173, "O225": 2.31, "Al183": 2.753}, "bond_angles_degrees": [77.9, 83.7, 103.4, 112.6, 127.9, 155.3]}, {"atom": "O262", "bonds_angstrom": {"Al178": 1.764, "Al147": 1.774, "Al157": 1.941}, "bond_angles_degrees": [99.8, 114.9, 123.7]}]}, "near_atoms_in_HSE06_angstrom": {"start": {"H271": [1.43, 0.15, -0.64], "O199": [-0.56, 0.73, 0.89], "Al183": [1.11, 1.17, 0.66], "O262": [-1.58, -1.46, -0.05], "Al178": [-1.06, 0.03, -0.75], "O205": [1.14, 2.73, -0.05], "O101": [-1.94, 1.36, -1.51], "In25": [2.2, 0.87, -2.35], "Al157": [-0.5, -2.99, -0.05], "O220": [2.26, 0.67, 1.87], "O115": [1.04, -2.59, -0.85], "O264": [-0.34, -0.35, -2.35], "Al150": [-0.74, -1.59, 2.9], "O270": [-0.25, -2.81, 1.7], "Al145": [-1.92, 1.27, 2.31], "O137": [-2.92, 1.86, 0.97], "Al147": [-2.99, -1.93, 0.87], "Ga11": [-1.03, 1.45, -3.17], "Al146": [2.75, -2.26, -1.23], "O225": [2.39, -1.27, -2.72], "O233": [-2.54, -1.93, 2.61], "O229": [3.47, 1.82, -0.88], "O260": [-1.37, -3.55, -1.61], "O259": [-3.93, -1.87, -1.82], "O250": [-4.45, -1.02, 0.68], "Al188": [3.85, 1.63, 1.95], "O230": [-3.18, -3.57, 0.35], "Zn44": [-1.52, -0.94, -5.31], "Ga18": [-4.11, 2.67, -5.97], "O129": [-3.7, 0.73, -7.66]}, "top, those over 0.1 Å from the start": {"H271": [0.0, 0.0, 0.0], "O199": [-0.4, 0.41, 1.35], "O262": [-1.56, -1.44, -0.17], "Al178": [-2.05, -0.63, -1.66], "O205": [1.12, 2.69, 0.08], "O101": [-2.1, 1.15, -1.72], "In25": [2.01, 0.79, -2.11], "O220": [2.37, 0.67, 1.81], "O115": [1.07, -2.78, -0.94], "O264": [-0.88, -0.8, -2.92], "Al150": [-0.68, -1.43, 2.8], "O137": [-2.79, 1.72, 0.89], "Ga11": [-1.16, 1.53, -3.31], "O225": [2.32, -1.4, -2.76], "O233": [-2.48, -1.82, 2.55], "O229": [3.49, 1.81, -0.74], "O259": [-3.6, -1.58, -1.88], "O250": [-4.4, -1.05, 0.6], "Al188": [3.92, 1.65, 1.85], "Zn44": [-1.44, -1.0, -5.08], "Ga18": [-4.11, 2.43, -6.02], "O129": [-3.81, 0.79, -7.54]}, "end, those over 0.1 Å from the start": {"H271": [-0.63, -0.39, 0.46], "O199": [-0.06, 0.01, 1.15], "Al183": [1.31, 0.9, 0.4], "O262": [-1.56, -1.43, -0.22], "Al178": [-2.06, -0.66, -1.73], "O205": [1.15, 2.6, 0.09], "O101": [-2.05, 1.13, -1.71], "In25": [1.91, 0.63, -2.28], "O220": [2.4, 0.64, 1.75], "O115": [1.07, -2.74, -0.94], "O264": [-0.85, -0.84, -2.95], "Al150": [-0.64, -1.33, 2.71], "Al145": [-2.2, 1.42, 2.65], "O137": [-2.7, 1.59, 0.97], "Ga11": [-1.2, 1.54, -3.36], "Al146": [2.78, -2.36, -1.32], "O225": [2.3, -1.56, -2.88], "O233": [-2.48, -1.69, 2.53], "O229": [3.68, 1.8, -0.34], "O260": [-1.34, -3.63, -1.66], "O259": [-3.59, -1.61, -1.9], "O250": [-4.39, -1.09, 0.59], "Al188": [3.93, 1.65, 1.64], "Zn44": [-1.45, -1.03, -5.08], "Ga18": [-4.12, 2.38, -6.0], "O129": [-3.82, 0.76, -7.53]}}, "other_routes_in_r²SCAN": ["Its end relaxed to quite another structure.", "Its top lies 0.05 eV under the given one's."], "run_times": ["r²SCAN relaxation in our DFT code (270 atoms): 64 s on 16 vCPUs (AMD EPYC).", "r²SCAN single point with a search for lower states in our DFT code, 4 runs (270 atoms): 129 to 468 s each on 16 vCPUs (AMD EPYC, Intel Xeon).", "sketches of the reaction's routes from a model of springs: 5 s on 2 vCPUs (AMD EPYC).", "searches for saddles and their ends with a learned potential, and not DFT (270 atoms): 80 s on one shared H100.", "r²SCAN single point in our DFT code, 4 runs (270 atoms): 56 to 73 s each on 16 vCPUs (AMD EPYC).", "r²SCAN relaxation of a reaction's end in our DFT code, 8 runs (270 atoms): 138 to 601 s each on 16 vCPUs (AMD EPYC).", "r²SCAN elastic band in our DFT code, 2 runs (270 atoms): 1,334 to 1,884 s each on 16 vCPUs (AMD EPYC).", "HSE06 relaxation in our DFT code (270 atoms): 32 s on one H200.", "HSE06 single point with a search for lower states in our DFT code (270 atoms): 598 s on 32 vCPUs (AMD EPYC).", "HSE06 relaxation of a reaction's end in our DFT code, 2 runs (270 atoms): 19 to 21 s each on one H200.", "HSE06 elastic band in our DFT code (270 atoms): 147 s on one H100.", "HSE06 single point with a search for lower states in our DFT code, 2 runs (270 atoms): 36 to 46 s each on one H200.", "HSE06 single point with a search for lower states in our DFT code (270 atoms): 42 s on one H100.", "HISS single point with a search for lower states in our DFT code, 2 runs (270 atoms): 65 to 83 s each on one H200.", "HISS single point with a search for lower states in our DFT code (270 atoms): 909 s on 32 vCPUs (Intel Xeon).", "HISS single point with a search for lower states in our DFT code (270 atoms): 62 s on one H100.", "r²SCAN displacements of hydrogen in our DFT code, 3 runs (270 atoms): 259 to 341 s each on 16 vCPUs (AMD EPYC, Intel Xeon)."]}